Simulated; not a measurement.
{"formula": "Zr4GaC2Sb", "space_group": "P-6m2", "property": "Mössbauer parameters", "of": {"nucleus": "121Sb"}, "method": {"name": "r²SCAN", "program": "dft", "known_error": "In our tests its isomer shifts missed 16 measured ones by 0.5 mm/s on average, and its quadrupole couplings missed 83 measured ones of various elements, three of them Sb's, by 10% in the median."}, "notes": ["The parameters are for atoms at rest. Velocities are for the γ ray of 37.13 keV. The coupling is eQVzz, for the ground level's tabulated quadrupole moment Q of −543 mb (Stone, IAEA, INDC(NDS)-0833, 2021).", "The isomer shift is against InSb, from the density at the nucleus by a straight line that is fitted to the measured shifts of 16 sites. In our tests that line put InSb itself at +0.47 mm/s, and not at zero. How well it ranks similar crystals hasn't been tested.", "Spin–orbit coupling is left out, which can move the gradients at and beside Sb. In our tests it moved some heavy elements' by next to nothing, and Bi's in Bi₂Se₃ by over half."], "values": {"sites": {"Sb": {"isomer_shift_mm_per_s": 0.02, "quadrupole_coupling_mm_per_s": 10.7, "Vzz_1e21_V_per_m2": -24.4, "asymmetry": 0, "Vzz_axis": "along c"}}}, "structure": {"cell": {"a": 3.382, "c": 14.121}, "sites": [["Zr", "2g", 0, 0, 0.3354], ["Zr", "2h", "1/3", "2/3", 0.1588], ["Ga", "1a", 0, 0, 0], ["C", "2i", "2/3", "1/3", 0.2471], ["Sb", "1d", "1/3", "2/3", 0.5]], "relaxed_in": "r²SCAN", "starting_structure": "a calculated one from the Open Quantum Materials Database"}, "ground_state": {"method": "r²SCAN", "program": "dft", "energy_above_hull_meV_per_atom": 50, "magnetic_order": "none"}, "notes_on_the_results": {"notes": ["By Löwdin's projections, Sb's valence shell holds 1.60 s and 3.57 p electrons, of which the p orbital along the axis of Vzz holds 1.35 electrons, and the two across it 1.11 each on average. These counts move charge from anions to cations, so they compare only between sites with like neighbours, and to about 0.03 electron. In our tests such counts followed large changes of a gradient, but not always those of about 10%. In a few test crystals an s electron was worth about −19 mm/s of shift, and a p electron +1."]}, "run_times": {"this_property": ["r²SCAN single point with electric field gradients (8 atoms, 3,456 k-points): 18 s on 16 vCPUs (AMD EPYC).", "r²SCAN single point with electric field gradients (8 atoms, 1,805 k-points): 26 s on 4 vCPUs (AMD EPYC).", "r²SCAN single point (8 atoms, 900 k-points): 25 s on 4 vCPUs (AMD EPYC).", "Together these used 8.2 vCPU-minutes."]}}